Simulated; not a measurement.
{"formula": "TlGeCl2F", "space_group": "P2_1/m", "property": "Bader charges", "method": {"name": "r²SCAN+rVV10, with Bader's analysis of the density", "program": "our DFT code", "known_error": "In our tests on over 100 crystals, our DFT code's and VASP's mean charges of an element differed by 0.01 e in the median, and by about 0.3 e at most, in perchlorates, where our DFT code's match a calculation with all the electrons."}, "notes": ["A Bader charge is not an oxidation state: in a salt it's usually smaller, and in an alloy it also counts how the atoms share the space.", "Our own script averages the atoms' charges, and gives any maximum of the density on a bond between two like atoms of a non-metal or metalloid to those atoms.", "The values leave out spin–orbit coupling.", "The remaining notes are on the crystal's structure and ground state.", "Without spin–orbit coupling, the gap in r²SCAN+rVV10 of a halide of Tl or Pb is typically about 10% too narrow.", "With spin–orbit coupling a gap in r²SCAN+rVV10 is usually too narrow, so it needn't be nearer the real one than the gap without."], "values": {"mean_charges_e": {"Tl": 0.79, "Ge": 1.26, "Cl": -0.64, "F": -0.76}, "mean_basin_volumes_Å3": {"Tl": 31.5, "Ge": 20.3, "Cl": 30.9, "F": 18.0}}, "structure": {"cell": {"a": 5.156, "b": 7.414, "c": 7.767, "beta": 112.08}, "sites": [["Tl", "2e", 0.1407, 0.25, 0.2996], ["Ge", "2e", 0.5051, 0.25, 0.9154], ["Cl", "4f", 0.3608, 0.0173, 0.6914], ["F", "2e", 0.1742, 0.25, 0.9463]], "relaxed_in": "r²SCAN+rVV10", "starting_structure": "a calculated one, made by putting other elements into a structure from the Materials Project or the Crystallography Open Database and relaxing it with the learned potential PET-OMat"}, "ground_state": {"method": "r²SCAN+rVV10", "program": "our DFT code", "energy_above_hull_meV_per_atom": 65, "magnetic_order": "none"}, "notes_on_the_results": {"notes": ["The basins leave out 4% of the cell, where the density is under 0.001 electrons per bohr³."]}, "run_times": {"this_property": ["Our DFT code, r²SCAN+rVV10 single point with Bader charges (10 atoms, 144 k-points): 6 s on 16 vCPUs (AMD EPYC)."]}}